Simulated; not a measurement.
{"formula": "Mn2RuSi", "space_group": "F-43m", "property": "magnetocrystalline anisotropy and orbital moments", "method": {"name": "r²SCAN with spin–orbit coupling, in the projected form, by second variation, summed by tetrahedra", "program": "dft", "known_error": "On 20 ferromagnetic metals in our tests, given their measured structures and orders, it had the measured easy direction for 16 and the anisotropy constant within a factor of two for 10, but another order can reverse its sign. r²SCAN has no unique form for spins that can tilt. On 60 random magnets with small cells, in the DFT code but with smearing, older PAW data and coarser k-meshes, the spin–orbit part in its multicollinear form, which we trust less, differed from the projected form's by a median of 21%, and had the other sign for 6. In the projected form, second variation came within 10% of self-consistent runs for 56 of the 58 of those that had both."}, "notes": ["In the calculated order, spins are opposed in 3/4 of the Mn1–Mn2 pairs at 2.55 Å. An element's sites are numbered as they come in the structure. The real crystal's pattern can be another.", "The anisotropy is for 0 K, and includes the dipolar energy. We haven't tested the orbital moments against measurements.", "The remaining notes are on the crystal's structure and ground state.", "r²SCAN can give a metal moments that are too large, or that the real one lacks, and can choose the wrong order.", "r²SCAN's large moments on Mn made several metals' volumes over 5% too large in our tests."], "caution": "The crystal's structure or ground state is in some doubt; see the notes after the results.", "structure": {"cell": {"a": 5.88}, "sites": [["Mn", "4a", 0, 0, 0], ["Mn", "4c", 0.25, 0.25, 0.25], ["Ru", "4b", 0.5, 0.5, 0.5], ["Si", "4d", 0.75, 0.75, 0.75]], "relaxed_in": "r²SCAN", "starting_structure": "a calculated one from the Materials Project"}, "values": {"anisotropy_constant_MJ_per_m3": 1.67, "anisotropy_energy_meV_per_magnetic_atom": 0.26, "easy_axis": "[1 −1 1]", "direction_is_clear_of_the_k_point_error": true, "orbital_moments_μB": {"spins along [1 −1 1]": {"Mn1": 0.017, "Mn2": 0.019, "Ru": -0.004}, "spins along [110]": {"Mn1": 0.024, "Mn2": 0.022, "Ru": 0.007}}}, "ground_state": {"method": "r²SCAN", "program": "dft", "energy_above_hull_meV_per_atom": null, "magnetic_order": "antiferromagnetic"}, "notes_on_the_results": {"notes": ["Spin–orbit coupling is added to the collinear state by second variation. In r²SCAN the spin moments within atomic spheres are Mn1 ±2.95, Mn2 ±3.39, Ru ±0.23 μB.", "The easy axis is [1 −1 1]. Spins at right angles to it, along [110], cost 0.265 meV per magnetic atom more, so K = 1.67 MJ/m³, to within about 0.03 from the k-points and how they are summed. The order has less symmetry than the crystal, and this is for the domain whose spins are reversed by the shortest step along [101] and kept by that along [011].", "In meV per magnetic atom, the energy along [110] less that along [1 −1 1] is made of +0.204 from spin–orbit coupling in second variation with smearing, +0.010 from removing the smearing and +0.050 from the dipolar fields between the atoms (without a sample's shape). Half the change in each element's spin–orbit energy is Mn +0.012, Ru +0.193, Si −0.003. That splits what two elements cause together equally between them, and would add up to the first part if second order were exact.", "Orbital moments are means over a site's atoms, projected on orthogonalised (Löwdin) atomic orbitals, in second variation, and positive where parallel to the atom's spin.", "The dipolar part is summed over the spin density of the run without spin–orbit coupling. It leaves out each atom's field on itself, taking an atom to be all the points that lie nearest to it.", "In its projected form, r²SCAN sees the spin density only along the direction that is being tested, so a tilt of the spins away from that direction has no exchange field.", "The finest k-mesh has 3,136 points. The directions' energies are summed on it by tetrahedra, which have no smearing but converge more slowly with the k-mesh. The density, the spin and orbital moments and the elements' shares have a Gaussian smearing of 0.1 eV. The PAW data and the cutoff, of 528 eV, are the defaults of the DFT code.", "The remaining notes are on the crystal's structure and ground state.", "In its magnetic order, a distortion strains the crystal by up to 0.6% and shifts atoms by up to 0.04 Å, which is averaged out in the structure that is given.", "The energy above the hull isn't given."]}, "run_times": {"this_property": ["r²SCAN single point (8 atoms, 392 k-points, spin-polarised): 17 s on 4 vCPUs (Intel Xeon).", "NumPy and SciPy, dipolar sum over the spin density: 3 s on 4 vCPUs (Intel Xeon).", "r²SCAN single point with force-theorem magnetic anisotropy, continued from the converged state, 2 runs (8 atoms, 392 k-points, spin-polarised): 48 s and 3.4 min (3,136-point k-mesh for the non-self-consistent bands) on 4 vCPUs (Intel Xeon).", "Together these used 18 vCPU-minutes."]}}